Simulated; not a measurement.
{"formula": "CuBr2·4H2O", "space_group": "P2_1/c", "property": "altermagnetism and spin splitting", "method": {"name": "r²SCAN+U+rVV10 (U = 3 eV on Cu)", "program": "dft", "known_error": "Its classing of a given order agreed with a second analysis for all 137 antiferromagnets in our tests, so it is as sure as the calculated order and structure."}, "notes": ["These values belong to the calculated collinear order, which may well not be the real one, and another order would have others.", "The remaining notes are on the crystal's structure and ground state.", "In our tests on ten oxides and oxychlorides of divalent Cu, the gap in r²SCAN with a U missed measured ones by 0.4 eV on average, and was from 1.0 too narrow to 0.4 too wide.", "r²SCAN+U+rVV10 can choose the wrong magnetic order, or give one to a crystal that really has none."], "structure": {"cell": {"a": 4.096, "b": 7.151, "c": 11.766, "beta": 105.51}, "sites": [["Cu", "2a", 0, 0, 0], ["O", "4e", 0.1575, 0.0611, 0.1692], ["O", "4e", 0.2452, 0.0567, 0.7061], ["H", "4e", 0.0015, 0.5181, 0.2848], ["H", "4e", 0.2104, 0.1904, 0.6871], ["H", "4e", 0.2271, 0.5091, 0.132], ["H", "4e", 0.3798, 0.003, 0.2094], ["Br", "4e", 0.4168, 0.7512, 0.5219]], "relaxed_in": "r²SCAN+U+rVV10 (U = 3 eV on Cu)", "starting_structure": "a calculated one from the Materials Project"}, "values": {"is_altermagnet": false, "largest_spin_moment_within_a_sphere_μB": 0.63, "best_other_order_less_best_altermagnet_meV_per_magnetic_atom": -3.2}, "ground_state": {"method": "r²SCAN+U+rVV10", "program": "dft", "energy_above_hull_meV_per_atom": 0, "magnetic_order": "antiferromagnetic"}, "notes_on_the_results": {"notes": ["In the calculated order, spins are opposed in all of the Cu–Cu pairs at 4.10 Å. The real crystal's pattern can be another.", "It isn't an altermagnet, since a translation takes one spin's atoms to the other's, which makes the two spins' bands the same at every k-point. Of the orders that were searched, the best altermagnet lies 3.2 meV per Cu higher. That compares the best order of each sort on the structure and k-points of the search's rougher runs, and so leaves out what each gains by relaxing."]}}